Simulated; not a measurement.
{"formula": "Na5NbS4Cl2", "space_group": "Amm2", "property": "Bader charges", "method": {"name": "r²SCAN+rVV10, with Bader's analysis of the density", "program": "our DFT code", "known_error": "In our tests on over 100 crystals, our DFT code's and VASP's mean charges of an element differed by 0.01 e in the median, and by about 0.3 e at most, in perchlorates, where our DFT code's match a calculation with all the electrons."}, "notes": ["A Bader charge is not an oxidation state: in a salt it's usually smaller, and in an alloy it also counts how the atoms share the space.", "Our own script averages the atoms' charges, and gives any maximum of the density on a bond between two like atoms of a non-metal or metalloid to those atoms.", "The remaining notes are on the crystal's structure and ground state.", "The gap in r²SCAN+rVV10 is typically 20 to 30% too narrow, by our tests."], "values": {"mean_charges_e": {"Na": 0.87, "Nb": 1.97, "S": -1.14, "Cl": -0.88}, "mean_basin_volumes_Å3": {"Na": 9.9, "Nb": 14.4, "S": 39.1, "Cl": 37.2}}, "structure": {"cell": {"a": 8.005, "b": 11.063, "c": 6.737}, "sites": [["Na", "2a", 0, 0, 0], ["Na", "8f", 0.2514, 0.1957, 0.4849], ["Nb", "2b", 0.5, 0, 0.9633], ["S", "4c", 0.2713, 0, 0.7613], ["S", "4e", 0.5, 0.1641, 0.1695], ["Cl", "4d", 0, 0.1955, 0.2192]], "relaxed_in": "r²SCAN+rVV10", "starting_structure": "a calculated one from the Alexandria database"}, "ground_state": {"method": "r²SCAN+rVV10", "program": "our DFT code", "energy_above_hull_meV_per_atom": 42, "magnetic_order": "none"}, "run_times": {"this_property": ["Our DFT code, r²SCAN+rVV10 single point with Bader charges (12 atoms, 144 k-points): 59 s on 4 vCPUs (Intel Xeon)."]}}